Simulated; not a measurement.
{"formula": "Ag5ZnIn", "space_group": "P4/mmm", "property": "plasma frequency and Fermi velocity", "method": {"name": "r²SCAN", "program": "The DFT code and BoltzTraP2 26.3.1", "known_error": "In our tests on 28 metals, its plasma frequencies missed the measured ones by 13% in the median and were mostly too high, most of all in the magnets Fe and FeSn, at 1.7 and 2.6 times the measured."}, "notes": ["BoltzTraP2 interpolated the bands from 952 irreducible k-points. The sums over the Fermi surface are at 300 K, without spin–orbit coupling. The plasma frequency is Drude's, unscreened. All electrons are taken to have one mean free path λ, which isn't calculated. Correlations that make electrons heavier are left out."], "values": {"plasma_frequency_eV": 8.22, "rms_fermi_velocity_1e5_m_per_s": 11.9, "resistivity_times_mean_free_path_1e-16_ohm_m2": 9.13, "lowest_plasma_frequency_eV": 7.64, "highest_plasma_frequency_eV": 8.49, "resistivity_times_mean_free_path_along_best_axis_1e-16_ohm_m2": 8.46, "resistivity_times_mean_free_path_along_worst_axis_1e-16_ohm_m2": 10.8}, "structure": {"cell": {"a": 4.274, "c": 7.059}, "sites": [["Ag", "1a", 0, 0, 0], ["Ag", "4i", 0, 0.5, 0.286], ["Zn", "1b", 0, 0, 0.5], ["In", "1c", 0.5, 0.5, 0]], "relaxed_in": "r²SCAN", "starting_structure": "a calculated one from the Alexandria database"}, "ground_state": {"method": "r²SCAN", "program": "dft", "energy_above_hull_meV_per_atom": 87, "magnetic_order": "none"}, "notes_on_the_results": {"notes": ["The plasma frequency is 8.49 eV in the ab plane and 7.64 along c, with a root mean square of 8.22. On their own k-mesh, these sums have 0.33 states per eV and atom at the Fermi level.", "The resistivity times λ is 8.46 × 10⁻¹⁶ Ω m² in the ab plane and 10.8 along c, with a harmonic mean of 9.13."]}, "run_times": {"this_property": ["r²SCAN single point with band energies, 2 runs (7 atoms, 384 k-points): 17 s (bands at 72 k-points) and 28 s (bands at 160 k-points) on 4 vCPUs (Intel Xeon).", "r²SCAN single point with band energies, 5 runs (7 atoms, 384 k-points): from 7 s to 18 s (both of those: bands at 320 k-points) on 16 vCPUs, summing to 65 s.", "BoltzTraP2, band interpolation and Boltzmann transport, 4 runs (7 atoms, 6 bands): from 8 s (160 irreducible k-points) to 15 s (952 irreducible k-points) on 4 vCPUs (AMD EPYC), summing to 47 s.", "Together these used 23 vCPU-minutes."]}}